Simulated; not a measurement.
{"formula": "YFeRuP2", "space_group": "I-4m2", "property": "optical response and colour of a metal", "method": {"name": "r²SCAN", "program": "dft", "known_error": "In our tests on 21 metals, its reflectance near 633 nm missed the measured one by 4 percentage points in the median, but by 19 to 28 in copper, TiN and AuAl₂, and in an earlier test by 38 in VN."}, "notes": ["The spectrum is that of independent particles, without local fields or spin–orbit coupling. The free electrons' damping isn't calculated, but taken as 0.1 eV. The transitions between bands are smeared by 0.1 eV, and their lifetimes, which would smooth peaks and dips, are left out.", "A reflectance is a flat surface's at normal incidence, and the colour is that of its mirror reflection in daylight. They and ε are means over polarisations. The film is free-standing and has that mean ε, and the sunlight is AM1.5G. The sphere is far smaller than the wavelength, and a value for a range is a mean over photon energy.", "The lowest plasmon is taken as the first energy at which ε₁ rises through zero with an ε₂ under 2, or under 5 if that zero is sharp. The strongest peak of energy loss can lie far higher. Over 8 eV ε₁ often grazes zero, so the plasmon can be many eV wide, and another zero could have counted. Its energy hasn't been tested against measurement.", "The remaining notes are on the crystal's structure and ground state.", "r²SCAN puts the magnetic metals Cr, Fe and Co too low in energy beside many of their compounds, so one that has been made can seem unstable, most of all where that element is among its competing phases."], "structure": {"cell": {"a": 3.92, "c": 9.57}, "sites": [["Y", "2a", 0, 0, 0], ["Fe", "2c", 0, 0.5, 0.25], ["Ru", "2d", 0, 0.5, 0.75], ["P", "4e", 0, 0, 0.3707]], "relaxed_in": "r²SCAN", "starting_structure": "a calculated one from the Alexandria database"}, "values": {"unscreened_plasma_energy_of_free_electrons_eV": 3.97, "least_unscreened_plasma_energy_over_polarisations_eV": 3.34, "polarisation_of_plasmon_and_onset": "along c", "lowest_plasmon_eV": 20.42, "interband_onset_eV": null, "reflectance_percent": {"450 nm": 42, "550 nm": 45, "633 nm": 45, "650 nm": 46}, "permittivity_at_633_nm": {"ε1": 5.4, "ε2": 15}, "interband_ε2": {"0.5 eV": 27, "0.75 eV": 30, "1 eV": 26, "1.25 eV": 18, "1.5 eV": 18, "2 eV": 16, "3 eV": 11, "5 eV": 11}, "colour_CIELAB": {"L*": 72, "a*": 2, "b*": 3, "C*": 4}, "sunlight_absorbed_by_an_opaque_piece_percent": 49, "daylight_through_a_10_nm_film_percent": 30, "width_of_hyperbolic_range_eV": 0.0, "absorption_of_a_small_sphere_in_water_um2_per_um3": {"400 to 700 nm": 15, "700 to 1350 nm": 6.4}, "mean_interband_ε2_from_800_to_2500_nm": 24}, "ground_state": {"method": "r²SCAN", "program": "dft", "energy_above_hull_meV_per_atom": 67, "magnetic_order": "none"}, "notes_on_the_results": {"notes": ["The free electrons' plasma energy is 3.97 eV (3.3 across c and 5.0 along c). The plasmon is given for light polarised along c, where the crystal conducts best. That polarisation's ε₁ first rises through zero at 2.01 eV, but with an ε₂ of 8.7 that is too damped to count as a plasmon. The lowest zero that is sharp, or has little loss, is the plasmon at 20.42 eV.", "Up to 8 eV, the mean ε₂ of the transitions between bands has local peaks of 32 at 0.8 eV and 12 at 4.1 eV. For light polarised along c, the ε₂ of the transitions between bands is already over 1 at 0.3 eV, the lowest energy that is looked at, so no onset is given. A clear window, in which it stays under 1 just above the plasmon, is looked for only where the plasmon lies under 5 eV.", "At 633 nm, by axis, ε is 8.3 + 18i across c and −0.36 + 9.0i along c. Depending on the polarisation, it reflects 47% across c and 41% along c, a contrast of 6 points.", "The absorption of a small sphere of it in water has no strong, clear peak between 0.5 and 5 eV, but rises to 43 μm² per μm³ by 5 eV. The sphere's plasmon needs ε₁ near −3.5 and a small ε₂.", "From 0.60 eV to 2.01 eV, ε₁ is negative for one polarisation and positive for another, and that is the widest of several such stretches. But to count as hyperbolic it has to be larger in size than ε₂ in both, and no such range is 0.05 eV wide. Within that stretch it comes nearest at 1.40 eV, where ε is 12 + 21i across c and −9.1 + 11i along c."]}, "run_times": {"this_property": ["r²SCAN single point with independent-particle optics (5 atoms, 864 k-points, 66 bands, k·p interpolation between the k-points): 39 s on 4 vCPUs (AMD EPYC)."]}}